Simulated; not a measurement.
{"property": "XPS core-level shifts at a defect", "host": "β-Si₃N₄", "formula": "Si3N4", "space_group": "P6_3/m", "defect": "Hf on a site of Si next to Mg on a site of Si", "symbol": "Hf_Si–Mg_Si(0)", "charge": 0, "series": ["Core-level shifts of Hf in β-Si₃N₄", "Core-level shifts of Mg in β-Si₃N₄", "Core-level shifts of the host's atoms around a guest on a site of Si next to Mg on a site of Si in β-Si₃N₄"], "method": "Every value is calculated by DFT, and not measured, in the plane-wave PAW program VASP 6.6.1. The cell has 168 sites, on a lattice from r²SCAN in our DFT code, with one mean-value k-point, a cutoff of 410 eV and the PAW files Hf_sv_GW, Mg_GW, N and Si_GW. The start is the lowest state of this charge in an earlier search of many sites, shapes and spins, in r²SCAN and HSE06. Its relaxation is in the meta-GGA r²SCAN, as a closed shell. That state's bonds, charges and core levels are used to choose at most three atoms, within 5.5 Å of the defect. On that structure, r²SCAN, the screened hybrid HSE06 and the GGA PBEsol give each one's binding energy as the difference of two total energies (ΔSCF), without and with a whole core hole. Its electron leaves the cell, the valence electrons relax, and the atoms and the other core electrons are held. The hole has no spin, and there is no spin–orbit coupling. Such an energy holds a constant of the PAW file, so only its shift is given, from a reference in the same supercell. Our own code aligns each cell with the perfect one by its far atoms' core levels, and takes out the potential of a charged defect's images, as Kumagai and Oba's point charges (Phys. Rev. B 89, 195205) in the crystal's calculated static permittivity. Bader charges are from critic2, with the smooth valence density summed in the whole density's basins, so they can differ from all-electron ones. The warm-ups start from neutral atoms' density, which in a charged cell draws a harmless warning from VASP's mixer (BRMIX).", "definitions": "A positive shift is to a higher binding energy. It's that between two peaks of one sample, with one Fermi level, in the limit of few defects. A defect that moves the Fermi level also moves all the peaks together, which isn't counted. A charged defect's own potential is counted, with no screening by free carriers or by a nearby defect of the other sign. The initial-state part is from the Kohn–Sham core level in the ground state, and the screening part is the rest, which is negative where the electrons screen the hole better than at the reference. The final state is the one that an SCF with a closed shell reached, and there are no satellites, widths or intensities. Few atoms lie beside a dilute defect, so a shift doesn't show that its peak could be seen. A small v is a vacancy.", "lab_check": "This method missed its lab check, whose mark was a mean miss of 25%. On 36 shifts of a host's atom with one or two known bonds changed, r²SCAN's mean miss was 0.63 eV, or 56% of the measured shifts' mean size (59% in HSE06 and 52% in PBEsol). Of the 34 that were measured at 0.3 eV or more, it gave 33 the right sign and 1 almost no shift, but it gave the smaller shift of Si–H in silicon the wrong sign. All are lines of O, C, Si, Ge or As, so no metal's line was checked, and none was measured at a lone defect in a bulk crystal. They are of the same bond at a surface, at an interface or in a film, where its strain, screening and charge differ. Our shift was too large in 13 of the 14 where our defect was charged (mostly O–H), and too small in 15 of the 22 where it was neutral. On 6 shifts between two forms of a guest, mostly in heavily doped or implanted samples, r²SCAN's mean miss was 2.55 eV (89%), with every sign right. Most of that miss is from two shifts in SiO₂ between forms of opposite charge, which it made about 2.5 times too large.", "known_error": "In our tests in r²SCAN, a cell about twice as large moved 35 shifts at 16 charged defects by a mean 0.02 eV (1.5% of their mean size) and at most 0.08, and 12 shifts at 6 neutral ones by a mean 0.04 eV (6%) and at most 0.15, at a deep defect in silicon. A cutoff of 600 eV with harder PAW files for the light elements moved 20 shifts by a mean 0.01 eV (0.7%). Like atoms' core levels in the perfect cells differ by up to 0.04 eV, and mostly by under 0.01, so a shift of under 0.1 eV means little. Searching 61 defects again, with three times the random moves, found a lower state at 7 of their 183 stable charges (4%).", "notes": ["In our tests on a few gas molecules, this PAW file for Hf, with its frozen core, made Hf 4f shifts from the HfO₂ molecule's line about 0.3 eV (19%) larger than all-electron ΔSCF's in PySCF.", "In our test on one pair of gas molecules, the frozen core of this PAW file for Mg made the Mg 2p shift 13% larger than all-electron ΔSCF's in PySCF."], "lines": [{"line": "Hf 4f", "atom": "Hf1", "which": "the defect's own Hf", "neighbours_in_r²SCAN": "5 N at 1.87 to 2.86 Å", "Bader_charge_in_r²SCAN_e": 2.24, "against": "the line of Hf_Si(0) in the same crystal", "shift_eV": {"r²SCAN": -0.21, "HSE06": -0.21, "PBEsol": -0.2}, "agreement_between_methods": "The three methods agree on the sign. They span 0.01 eV, or 5% of their mean size.", "parts_in_r²SCAN_eV": {"initial_state": -0.2, "screening": -0.01}, "alignment_and_images_included_in_r²SCAN_eV": -0.04, "reference_sites_in_r²SCAN": [{"neighbours": "5 N at 1.98 to 2.85 Å", "Bader_charge_e": 2.3}]}, {"line": "Mg 2p", "atom": "Mg2", "which": "the defect's own Mg", "neighbours_in_r²SCAN": "4 N at 1.92 to 2.13 Å", "Bader_charge_in_r²SCAN_e": 1.62, "against": "the line of Mg_Si(-2) in the same crystal", "shift_eV": {"r²SCAN": 1.65, "HSE06": 1.68, "PBEsol": 1.58}, "agreement_between_methods": "The three methods agree on the sign. They span 0.10 eV, or 6% of their mean size.", "parts_in_r²SCAN_eV": {"initial_state": 1.67, "screening": -0.02}, "alignment_and_images_included_in_r²SCAN_eV": 0.91, "reference_sites_in_r²SCAN": [{"neighbours": "4 N at 1.94 to 1.95 Å", "Bader_charge_e": 1.61}]}, {"line": "N 1s", "atom": "N3", "which": "the N whose bonds the defect changes most, or one of several such, which is on or near a site of its own, 1.9 Å from the nearest part of the defect", "neighbours_in_r²SCAN": "1 Si at 1.65 Å, 1 Hf at 1.87 Å and 1 Mg at 1.92 Å", "Bader_charge_in_r²SCAN_e": -1.91, "against": "the line of N on the same kind of site in the perfect crystal", "shift_eV": {"r²SCAN": -2.08, "HSE06": -2.09, "PBEsol": -1.96}, "shift_from_the_mean_line_of_all_its_sites_eV": {"r²SCAN": -1.98, "HSE06": -1.99, "PBEsol": -1.86}, "agreement_between_methods": "The three methods agree on the sign. They span 0.13 eV, or 6% of their mean size.", "parts_in_r²SCAN_eV": {"initial_state": -1.69, "screening": -0.39}, "alignment_and_images_included_in_r²SCAN_eV": 0.03, "reference_sites_in_r²SCAN": [{"is_this_atom's": true, "share": 0.75, "neighbours": "3 Si at 1.73 to 1.74 Å", "Bader_charge_e": -2.31, "shift_from_the_mean_eV": 0.1}, {"share": 0.25, "neighbours": "3 Si at 1.73 Å", "Bader_charge_e": -2.31, "shift_from_the_mean_eV": -0.3}]}], "structure_in_r²SCAN": {"shape": "One Hf lies on a 4-fold site of Si, with 5 N at 1.87 to 2.86 Å. One Mg lies on a 4-fold site of Si, with 4 N at 1.92 to 2.13 Å. Those two atoms are 2.99 Å apart. Of the host's other atoms, these have drawn together: N–N from 2.91 to 1.59 Å.", "largest_force_eV_per_Å": 0.03, "triplet_above_the_closed_shell_at_this_structure_and_k_point_eV": 3.08, "nearest_and_most_shifted_atoms": {"columns": "atom, x, y and z (Å from the defect's middle), Bader charge (e), and initial-state shift (eV; Hf 4f, Mg 2p, N 1s and Si 2p) from its own site in the perfect crystal, or for one of the defect's own atoms from its reference", "rows": ["Hf1 0.043 -0.005 -1.495 +2.24 -0.20", "Mg2 -0.043 0.005 1.495 +1.62 +1.67", "N3 -0.104 1.163 -0.041 -1.91 -1.69", "N4 -0.070 1.054 3.099 -2.29 -1.80", "N5 -1.568 -1.187 1.438 -2.28 -1.65", "N6 -0.144 1.093 -3.149 -2.13 -0.73", "N7 -1.603 -1.156 -1.456 -2.13 -0.63", "N8 1.534 -1.249 0.803 -1.54 +2.45", "N9 1.600 -1.307 -0.782 -1.53 +2.70", "N10 2.595 1.276 -1.473 -2.31 +0.83", "Si11 -0.117 0.013 4.371 +3.09 -0.66", "Si12 -0.138 0.021 -4.441 +3.08 -0.06", "N13 2.655 1.309 1.445 -2.32 +0.35", "Si14 -0.295 2.688 2.947 +3.09 -0.67", "Si15 3.091 -0.386 -1.380 +3.06 +0.72", "Si16 -2.302 -1.565 2.886 +3.09 -0.68", "N17 1.268 -1.032 -4.187 -2.30 +0.78", "Si18 -2.349 -1.608 0.026 +3.10 -0.85"]}, "references": {"Hf_Si(0)": "One Hf lies on a 4-fold site of Si, with 5 N at 1.98 to 2.85 Å.", "Mg_Si(-2)": "One Mg lies on a 4-fold site of Si, with 4 N at 1.94 to 1.95 Å."}, "primitive_cell_Å": ["0.0000 0.0000 -2.9061", "3.8027 -6.5865 0.0000", "-7.6055 0.0000 0.0000"], "supercell_matrix": [[0, 2, 1], [0, 1, -1], [-4, -1, 0]], "nearest_image_Å": 13.2}, "run_times": ["r²SCAN relaxation in VASP, with core levels and a triplet's single point, 3 runs (168 atoms): 580 to 904 s each on 16 vCPUs (AMD EPYC, Intel Xeon).", "r²SCAN relaxation of the perfect cell in VASP, with core levels and Bader charges (168 atoms): 447 s on 16 vCPUs (AMD EPYC).", "r²SCAN single point in VASP, and its Bader charges in critic2, 4 runs (168 atoms): 234 to 265 s each on 16 vCPUs (AMD EPYC, Intel Xeon).", "r²SCAN single points without a core hole and with each, in VASP, from a semilocal warm-up, 4 runs (168 atoms): 496 to 1,512 s each on 16 vCPUs (AMD EPYC, Intel Xeon).", "HSE06 single point without a core hole, in VASP, from a semilocal warm-up, 4 runs (168 atoms): 684 to 6,145 s each on 16 vCPUs (AMD EPYC, Intel Xeon).", "HSE06 single point with a core hole, in VASP, from a semilocal warm-up, 7 runs (168 atoms): 758 to 1,544 s each on 16 vCPUs (AMD EPYC, Intel Xeon).", "PBEsol single points without a core hole and with each, in VASP, from a semilocal warm-up, 4 runs (168 atoms): 170 to 775 s each on 16 vCPUs (AMD EPYC, Intel Xeon).", "PBEsol single point without a core hole, in VASP, from a semilocal warm-up (168 atoms): 168 s on 16 vCPUs (AMD EPYC)."]}